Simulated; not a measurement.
{"formula": "Be2Ge2As3P", "space_group": "C2", "property": "Seebeck coefficient against doping and temperature", "of": {"carriers": "electrons"}, "method": {"name": "Boltzmann equation at a constant relaxation time, on r²SCAN's bands with spin–orbit coupling", "program": "The DFT code and BoltzTraP2 26.3.1", "known_error": "In our tests on 18 doped crystals with gaps under 1 eV in r²SCAN, it missed 76 measured coefficients by 24 μV/K in the median, and nine in ten by under 100."}, "notes": ["BoltzTraP2 interpolated the bands from 615 k-points that symmetry leaves distinct, and misses further points near the edges by about 1 meV.", "Each mass is that of one parabolic band with as many electrons and the same conductivity or Seebeck coefficient. Those are of the electrons alone, and count the undoped crystal's own among them.", "The values without an axis are for grains of all orientations side by side. In so low a symmetry the axes are the conductivity's principal ones, which are found anew at each doping and temperature.", "While one sign of carrier conducts, the coefficient depends on how the relaxation time changes with energy, and not on its length. The second set of values has scattering in proportion to the density of states, which in doped crystals missed measurements by more, nearly always falling short, and sometimes had the wrong sign.", "Doping only moves the Fermi level in the static crystal's bands, which is crude at 10²¹ per cm³. Phonon drag and polarons are left out, and whether the crystal can be so doped or so heated isn't calculated."], "caution": "Some of these results are doubtful; see the notes after them.", "values": {"net_doping_per_cm3": [1e+18, 1e+19, 1e+20, 1e+21], "seebeck_coefficient_microvolt_per_K": {"300 K": [-418, -230, -87, -36], "600 K": [-528, -333, -161, -78], "900 K": [-495, -405, -226, -117]}, "seebeck_coefficient_with_scattering_by_density_of_states_microvolt_per_K": {"300 K": [-346, -166, -45, -2], "600 K": [-451, -258, -94, -13], "900 K": [-421, -316, -138, -29]}, "seebeck_coefficient_by_axis_microvolt_per_K": {"best conducting": {"300 K": [-420, -231, -86, -34], "600 K": [-526, -331, -159, -74], "900 K": [-501, -402, -221, -113]}, "second": {"300 K": [-417, -228, -86, -36], "600 K": [-525, -330, -160, -77], "900 K": [-505, -403, -224, -117]}, "third": {"300 K": [-413, -229, -94, -41], "600 K": [-536, -342, -171, -85], "900 K": [-464, -418, -238, -126]}}, "conductivity_over_relaxation_time_1e18_per_ohm_m_s": {"300 K": [0.073, 0.71, 6.3, 48], "600 K": [0.065, 0.64, 6.0, 48], "900 K": [0.068, 0.59, 5.7, 48]}, "conductivity_over_relaxation_time_by_axis_1e18_per_ohm_m_s": {"best conducting": {"300 K": [0.091, 0.9, 8.0, 57], "600 K": [0.082, 0.81, 7.5, 57], "900 K": [0.085, 0.74, 7.0, 57]}, "second": {"300 K": [0.088, 0.85, 7.4, 55], "600 K": [0.077, 0.76, 7.0, 55], "900 K": [0.079, 0.69, 6.6, 55]}, "third": {"300 K": [0.04, 0.38, 3.6, 33], "600 K": [0.036, 0.36, 3.5, 33], "900 K": [0.042, 0.35, 3.4, 33]}}, "undoped_seebeck_coefficient_microvolt_per_K": {"600 K": 57, "900 K": 56}, "undoped_seebeck_coefficient_with_scattering_by_density_of_states_microvolt_per_K": {"600 K": 87, "900 K": 31}, "undoped_seebeck_coefficient_by_axis_microvolt_per_K": {"best conducting": {"600 K": 110, "900 K": 72}, "second": {"600 K": -15, "900 K": 8}, "third": {"600 K": 75, "900 K": 104}}, "undoped_conductivity_over_relaxation_time_1e18_per_ohm_m_s": {"600 K": 0.0011, "900 K": 0.035}, "undoped_conductivity_over_relaxation_time_by_axis_1e18_per_ohm_m_s": {"best conducting": {"600 K": 0.0013, "900 K": 0.043}, "second": {"600 K": 0.0012, "900 K": 0.038}, "third": {"600 K": 0.00069, "900 K": 0.024}}, "undoped_carriers_of_each_sign_per_cm3": {"600 K": 7700000000000000.0, "900 K": 2.8e+17}, "fermi_level_above_the_conduction_band_bottom_eV": {"300 K": [-0.06, 0.01, 0.12, 0.41], "600 K": [-0.18, -0.06, 0.1, 0.4], "900 K": [-0.32, -0.15, 0.06, 0.38]}, "conductivity_mass_in_electron_masses": {"300 K": [0.39, 0.4, 0.44, 0.58], "600 K": [0.43, 0.44, 0.47, 0.58], "900 K": [0.47, 0.48, 0.5, 0.58]}, "seebeck_mass_in_electron_masses": {"300 K": [0.56, 0.57, 0.66, 1.2], "600 K": [0.65, 0.66, 0.73, 1.3], "900 K": [0.78, 0.79, 0.86, 1.5]}, "highest_power_factor_over_relaxation_time_1e10_W_per_m_K2_s": {"300 K": 6.4, "600 K": 29, "900 K": 67}, "doping_at_that_power_factor_per_cm3": {"300 K": 1e+21, "600 K": 1e+21, "900 K": 1e+21}, "seebeck_coefficient_at_that_power_factor_microvolt_per_K": {"300 K": -36, "600 K": -78, "900 K": -117}, "with_a_coefficient_of_at_least_100_microvolt_per_K": {"highest_power_factor_over_relaxation_time_1e10_W_per_m_K2_s": {"300 K": 5.0, "600 K": 19}, "doping_at_that_power_factor_per_cm3": {"300 K": 6e+19, "600 K": 4e+20}, "seebeck_coefficient_at_that_power_factor_microvolt_per_K": {"300 K": -116, "600 K": -100}}, "gap_of_these_bands_eV": 0.85}, "structure": {"cell": {"a": 11.984, "b": 5.35, "c": 5.342, "beta": 116.46}, "sites": [["Be", "4c", 0.1216, 0, 0.8631], ["Ge", "4c", 0.1235, 0.4864, 0.379], ["As", "2a", 0, 0.7696, 0], ["As", "4c", 0.2501, 0.2428, 0.2199], ["P", "2b", 0, 0.2189, 0.5]], "relaxed_in": "r²SCAN", "starting_structure": "a calculated one from the Open Quantum Materials Database"}, "ground_state": {"method": "r²SCAN", "program": "dft", "energy_above_hull_meV_per_atom": 3, "magnetic_order": "none"}, "notes_on_the_results": {"notes": ["The undoped crystal's own electrons and holes change the coefficient by 10 μV/K or more up to 10¹⁸ per cm³ at 900 K, and the second set's often at heavier doping and lower temperature too. Those values hang on the gap, and on giving electrons and holes the same relaxation time. r²SCAN usually makes a gap too narrow. HSE06 gives these bands a gap of 1.24 eV.", "The bands have a gap of 0.85 eV, against a gap of 0.93 eV without spin–orbit coupling.", "Within 0.3 eV of their bottom, the conduction bands have minima at a point near k = (0.9, 0, 0) (2 valleys) and at the zone-boundary point k = (1, 0, 0) (one valley, 0.05 eV higher). Here k is in the reciprocal axes of the conventional cell. Valleys with a barrier of under 15 meV between them count as one.", "The undoped values hang on the gap, and the coefficient above all on the assumption that electrons and holes have the same relaxation time. At 600 K they hold only for a perfect crystal, since a real one's defects can outnumber so few carriers. At 300 K the gap is too wide for the sums to give them.", "The highest power factor is sought among the dopings of 10¹⁷ to 10²¹ per cm³ that give the coefficient the carriers' own sign, and leave the Fermi level within 0.5 eV of the gap. At 300, 600 and 900 K it is still rising at one of those limits. At 300 and 600 K its coefficient is under 100 μV/K in size, so the carriers' own conduction of heat would leave a poor thermoelectric.", "The remaining notes are on the crystal's structure and ground state.", "At its size, the gap in r²SCAN is typically 20 to 40% too narrow, by our tests, and can be under half the real one."]}, "run_times": {"this_property": ["r²SCAN+SOC single point with band energies, 4 runs (8 atoms, 135 k-points): from 16 s (bands at 51 k-points) to 54 s (bands at 274 k-points) on 16 vCPUs (AMD EPYC), summing to 2.2 min.", "BoltzTraP2, band interpolation and Boltzmann transport (8 atoms, 14 bands, 615 irreducible k-points): 45 s on 4 vCPUs (AMD EPYC).", "BoltzTraP2, band interpolation and search for valleys (8 atoms, 14 bands, 615 irreducible k-points): 41 s on 4 vCPUs (AMD EPYC).", "Together these used 41 vCPU-minutes."]}}